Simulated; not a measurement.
{"formula": "Li2CuAs", "space_group": "P6_3/mmc", "property": "surface energy and work function", "of": {"face": "(1 0 -1 0)", "termination": "half a plane of Cu, with Li2As at 1.20 Å beneath it as cut"}, "method": {"name": "r²SCAN on a slab", "program": "dft", "known_error": "In our r²SCAN tests, work functions were 0.2 eV too low on average and up to 0.7 (37 faces of 16 crystals), and five elements' mean surface energies within 21% of measurement; compounds' are untested."}, "notes": ["The surface stress is rough: in our test on one face of a metal, it went from 0.8 to 1.9 N/m with the mesh and the thickness.", "The cut leaves half of one plane on each side, and a face that ends in a whole plane can have very different values.", "The cut breaks 24.3 Li–Cu (2.73 Å), 12.2 Li–As (2.73 Å), 6.1 Cu–As (2.40 Å) and 6.1 Li–Li (2.76 Å) bonds per nm², for the two new faces together.", "The slab is bare and stoichiometric. A learned potential (PET-OMat) chose its cut and starting positions, from which r²SCAN relaxed it. A reconstruction may have been missed, and no other thickness was tried."], "caution": "The crystal's structure or ground state is in some doubt; see the notes after the results.", "structure": {"cell": {"a": 4.153, "c": 7.927}, "sites": [["Li", "4f", "1/3", "2/3", 0.5861], ["Cu", "2b", 0, 0, 0.25], ["As", "2c", "1/3", "2/3", 0.25]], "relaxed_in": "r²SCAN", "starting_structure": "a calculated one from the Materials Project", "slab": {"atoms": 24, "thickness_A": 10.8, "surface_cell": {"a": 4.15, "b": 7.93, "gamma": 90.0}}}, "values": {"surface_energy_J_per_m2": 0.76, "work_function_eV": 3.2, "tensile_surface_stress_averaged_over_directions_N_per_m": -0.1, "outer_atoms_move_out_from_slab_middle_A": {"Cu": -0.37}}, "ground_state": {"method": "r²SCAN", "program": "dft", "energy_above_hull_meV_per_atom": 0, "magnetic_order": "none"}, "notes_on_the_results": {"notes": ["The slab has a gap of 0.15 eV, at whose middle the Fermi level is taken.", "The remaining notes are on the crystal's structure and ground state.", "Learned potentials relaxed some other structures of this formula and put them higher, and DFT didn't calculate them, so one may still be lower."]}, "run_times": {"this_property": ["The learned potential PET-OMat, first guess at the structure, which DFT may not use (8 atoms): 12 s on 4 vCPUs (AMD EPYC).", "The learned potential PET-OMat, screening and relaxations of candidate slabs, 3 runs (at most 112 atoms): from 46 s (1 face) to 3.7 min (13 faces) on 16 vCPUs, summing to 5.2 min.", "r²SCAN relaxation in a fixed cell, 3 runs (cell with vacuum): from 7 s (16 atoms, 81 k-points, 4 steps) to 71 s (32 atoms, 45 k-points, 8 steps) on 16 vCPUs (AMD EPYC), summing to 1.7 min.", "r²SCAN single point, 3 runs (cell with vacuum): from 7 s (16 atoms, 196 k-points) to 51 s (32 atoms, 98 k-points) on 16 vCPUs (AMD EPYC), summing to 83 s.", "r²SCAN single point, 3 runs (8 atoms): from 15 s (1,764 k-points) to 98 s (1,960 k-points) on 4 vCPUs (Intel Xeon), summing to 2.8 min.", "r²SCAN single point with band energies (24 atoms, 98 k-points, bands at 26 k-points, cell with vacuum): 28 s on 16 vCPUs (AMD EPYC).", "Together these used 2.5 vCPU-hours.", "These runs were for 3 cuts of its faces together."]}}